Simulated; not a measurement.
{"formula": "Ta2CrCo3", "space_group": "R-3m", "property": "relaxed structure and formation energy", "method": {"name": "r²SCAN", "program": "dft", "known_error": "On magnetic metals in our tests, it missed measured formation enthalpies by 0.08 eV per atom and volumes by 2% on average. Its competing phases and elements may have used any of our builds. Put on one zero, their energies agreed within 0.13 meV per atom in nine of ten, but about one magnetic run in fifty ended in another state."}, "notes": ["A learned potential took the relaxation's first steps, and DFT finished it. No distortion of lower symmetry was looked for, except any that an order of spins or orbitals brings, so the crystal may be unstable against one.", "The values with spin–orbit coupling rest on a further run, with no atom moved and the spins started along c. All the others leave it out.", "The hull is built from a list of measured and predicted phases of these elements, in the same method. Most of those were relaxed by a learned potential and then loosely by DFT, which in a few left the potential's cell as it was.", "In our tests the cohesive energies of 22 transition metals missed by 0.4 eV per atom on average, and a compound carries its elements' errors in proportion.", "The states at the Fermi level are averaged over about 0.1 eV.", "The formation energy is relative to bcc Ta, antiferromagnetic bcc Cr and ferromagnetic fcc Co (lower in r²SCAN than its usual form).", "Our list of phases has no other structure of this formula, so none was compared.", "r²SCAN puts the magnetic metals Cr, Fe and Co too low in energy beside many of their compounds, so one that has been made can seem unstable, most of all where that element is among its competing phases. In our tests, the formation energies of CoSb, Co₂P, Zr₂Co, HfCo₂, FeGe, FeSi and Cr₃Si lay about 0.1 to 0.2 eV per atom above measured ones, but those of Pt's alloys with Cr or Fe (CrPt₃, FePt, FePt₃ and Fe₃Pt) lay about as far below.", "r²SCAN can give a metal moments that are too large, or that the real one lacks, and can choose the wrong order."], "structure": {"cell": {"a": 4.814, "c": 11.769}, "sites": [["Ta", "6c", 0, 0, 0.3738], ["Cr", "3a", 0, 0, 0], ["Co", "9d", 0.5, 0, 0.5]], "relaxed_in": "r²SCAN", "before_relaxation": {"source": "a calculated one from the Alexandria database", "space_group": "R-3m", "cell": {"a": 4.833, "c": 11.523}, "sites": [["Ta", "6c", 0, 0, 0.3739], ["Cr", "3a", 0, 0, 0], ["Co", "9d", 0.5, 0, 0.5]]}}, "values": {"formation_energy_eV_per_atom": -0.058, "energy_above_hull_meV_per_atom": 80, "cohesive_energy_eV_per_atom": 5.65, "band_gap_eV": 0.0, "states_at_fermi_level_per_eV_per_atom": 0.82, "unenhanced_sommerfeld_coefficient_mJ_per_K2_per_mol_of_atoms": 1.94, "density_g_per_cm3": 12.46, "volume_Å3_per_atom": 13.12, "magnetic_order": "ferromagnetic", "kind_of_order_is_decided_in_this_method": true, "net_moment_μB_per_formula_unit": 5.39, "formation_energy_with_spin_orbit_eV_per_atom": -0.063, "band_gap_with_spin_orbit_eV": 0.0, "states_at_fermi_level_with_spin_orbit_per_eV_per_atom": 0.83, "dimensions_of_bonding": 3, "is_polar": false, "nearest_neighbours_Å": {"Cr–Co": 2.4, "Ta–Co": 2.81}, "neighbours": {"Ta": "9 Co (3 at 2.81 and 6 at 2.83 Å), 3 Cr at 2.82 Å and 4 Ta (3 at 2.94 and 1 at 2.97 Å)", "Cr": "6 Co at 2.40 Å and 6 Ta at 2.82 Å [icosahedron]", "Co": "2 Cr at 2.40 Å, 4 Co at 2.41 Å and 6 Ta (2 at 2.81 and 4 at 2.83 Å) [icosahedron]"}, "lowest_mixture_of_other_formulas": [{"formula": "TaCo", "space_group": "Pm-3m", "share_of_atoms": 0.667, "formation_energy_eV_per_atom": -0.207, "structure_is_from": "the Materials Project"}, {"formula": "Co", "share_of_atoms": 0.167}, {"formula": "Cr", "share_of_atoms": 0.167}], "energy_above_that_mixture_meV_per_atom": 80}, "run_times": {"relaxation_and_ground_state": ["The learned potential PET-OMat, first guess at the structure, which DFT may not use (6 atoms): 8 s on 4 vCPUs (AMD EPYC).", "r²SCAN single point, 12 runs: from 6 s (6 atoms, 8×8×8 k-mesh, light settings) to 43 s (12 atoms, 256 k-points, spin-polarised, light settings) on 4 vCPUs (AMD EPYC), summing to 3.9 min.", "r²SCAN single point, 8 runs (spin-polarised): from 9 s to 39 s (both of those: 12 atoms, 256 k-points, light settings) on 16 vCPUs (AMD EPYC), summing to 2.8 min.", "r²SCAN relaxation, 7 runs (spin-polarised): from 13 s (6 atoms, 8×8×8 k-mesh, 7 steps) to 1.9 min (12 atoms, 240 k-points, 11 steps) on 16 vCPUs (AMD EPYC), summing to 5.1 min.", "r²SCAN relaxation (6 atoms, 8×8×8 k-mesh, 6 steps): 17 s on 4 vCPUs (AMD EPYC).", "r²SCAN single point with band energies (6 atoms, 10×10×10 k-mesh, bands at 288 k-points, spin-polarised): 13 s on 16 vCPUs (AMD EPYC).", "r²SCAN single point with density of states (6 atoms, 6×6×6 k-mesh, 12×12×12 k-mesh for the density of states, spin-polarised): 20 s on 4 vCPUs (AMD EPYC).", "r²SCAN+SOC single point with density of states (6 atoms, 6×6×6 k-mesh, 12×12×12 k-mesh for the density of states): 15 s on 16 vCPUs (AMD EPYC).", "Together these used 2.5 vCPU-hours."]}}